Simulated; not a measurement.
{"property": "XPS core-level shifts at a defect", "host": "tetragonal SrTiO₃", "formula": "SrTiO3", "space_group": "I4/mcm", "defect": "Au on a site of Ti", "symbol": "Au_Ti(+1)", "charge": 1, "series": ["Core-level shifts of Au in tetragonal SrTiO₃", "Core-level shifts of the host's atoms around a guest on a site of Ti in tetragonal SrTiO₃"], "method": "Every value is calculated by DFT, and not measured, in the plane-wave PAW program VASP 6.6.1. The cell has 130 sites, on a lattice from r²SCAN in our DFT code, with one mean-value k-point, a cutoff of 410 eV and the PAW files Au, O, Sr_sv and Ti_sv. The start is the lowest state of this charge in an earlier search of many sites, shapes and spins, in r²SCAN and HSE06. Its relaxation is in the meta-GGA r²SCAN, as a closed shell. That state's bonds, charges and core levels are used to choose at most three atoms, within 5.5 Å of the defect. On that structure, r²SCAN, the screened hybrid HSE06 and the GGA PBEsol give each one's binding energy as the difference of two total energies (ΔSCF), without and with a whole core hole. Its electron leaves the cell, the valence electrons relax, and the atoms and the other core electrons are held. The hole has no spin, and there is no spin–orbit coupling. Such an energy holds a constant of the PAW file, so only its shift is given, from a reference in the same supercell. Our own code aligns each cell with the perfect one by its far atoms' core levels, and takes out the potential of a charged defect's images, as Kumagai and Oba's point charges (Phys. Rev. B 89, 195205) in the crystal's calculated static permittivity. Bader charges are from critic2, with the smooth valence density summed in the whole density's basins, so they can differ from all-electron ones. The warm-ups start from neutral atoms' density, which in a charged cell draws a harmless warning from VASP's mixer (BRMIX).", "definitions": "A positive shift is to a higher binding energy. It's that between two peaks of one sample, with one Fermi level, in the limit of few defects. A defect that moves the Fermi level also moves all the peaks together, which isn't counted. A charged defect's own potential is counted, with no screening by free carriers or by a nearby defect of the other sign. The initial-state part is from the Kohn–Sham core level in the ground state, and the screening part is the rest, which is negative where the electrons screen the hole better than at the reference. The final state is the one that an SCF with a closed shell reached, and there are no satellites, widths or intensities. Few atoms lie beside a dilute defect, so a shift doesn't show that its peak could be seen. A small v is a vacancy.", "lab_check": "This method missed its lab check, whose mark was a mean miss of 25%. On 36 shifts of a host's atom with one or two known bonds changed, r²SCAN's mean miss was 0.63 eV, or 56% of the measured shifts' mean size (59% in HSE06 and 52% in PBEsol). Of the 34 that were measured at 0.3 eV or more, it gave 33 the right sign and 1 almost no shift, but it gave the smaller shift of Si–H in silicon the wrong sign. All are lines of O, C, Si, Ge or As, so no metal's line was checked, and none was measured at a lone defect in a bulk crystal. They are of the same bond at a surface, at an interface or in a film, where its strain, screening and charge differ. Our shift was too large in 13 of the 14 where our defect was charged (mostly O–H), and too small in 15 of the 22 where it was neutral. On 6 shifts between two forms of a guest, mostly in heavily doped or implanted samples, r²SCAN's mean miss was 2.55 eV (89%), with every sign right. Most of that miss is from two shifts in SiO₂ between forms of opposite charge, which it made about 2.5 times too large.", "known_error": "In our tests in r²SCAN, a cell about twice as large moved 35 shifts at 16 charged defects by a mean 0.02 eV (1.5% of their mean size) and at most 0.08, and 12 shifts at 6 neutral ones by a mean 0.04 eV (6%) and at most 0.15, at a deep defect in silicon. A cutoff of 600 eV with harder PAW files for the light elements moved 20 shifts by a mean 0.01 eV (0.7%). Like atoms' core levels in the perfect cells differ by up to 0.04 eV, and mostly by under 0.01, so a shift of under 0.1 eV means little. Searching 47 defects again, with three times the random moves, found a state that was over 0.1 eV lower at 5 of their 154 stable charges (3%), all in oxides.", "notes": ["Au's PAW file holds its 5s and 5p shells frozen. It wasn't tested, but in our tests on gas molecules such files made W's and Pt's 4f shifts 31 and 4% larger than all-electron ΔSCF's in PySCF."], "lines": [{"line": "Au 4f", "atom": "Au1", "which": "the defect's own Au", "neighbours_in_r²SCAN": "6 O at 1.98 Å", "Bader_charge_in_r²SCAN_e": 1.65, "against": "the line of Au_Ti(-3) in the same crystal", "shift_eV": {"r²SCAN": 4.29, "HSE06": 4.96, "PBEsol": 3.95}, "agreement_between_methods": "The three methods agree on the sign. They span 1.01 eV, or 23% of their mean size.", "parts_in_r²SCAN_eV": {"initial_state": 5.37, "screening": -1.08}, "alignment_and_images_included_in_r²SCAN_eV": 0.05, "reference_sites_in_r²SCAN": [{"neighbours": "4 O at 1.98 to 2.45 Å and 2 Sr at 2.89 to 2.90 Å", "Bader_charge_e": 0.42}]}, {"line": "O 1s", "atom": "O3", "which": "the O whose bonds the defect changes most, or one of several such, which is on or near a site of its own, 2.0 Å from the nearest part of the defect", "neighbours_in_r²SCAN": "1 Au at 1.98 Å, 1 Ti at 2.01 Å and 4 Sr at 2.58 to 3.00 Å", "Bader_charge_in_r²SCAN_e": -1.13, "against": "the line of O on the same kind of site in the perfect crystal", "shift_eV": {"r²SCAN": 0.56, "HSE06": 0.59, "PBEsol": 0.57}, "shift_from_the_mean_line_of_all_its_sites_eV": {"r²SCAN": 0.55, "HSE06": 0.58, "PBEsol": 0.57}, "agreement_between_methods": "The three methods agree on the sign. They span 0.03 eV, or 5% of their mean size.", "parts_in_r²SCAN_eV": {"initial_state": 0.74, "screening": -0.18}, "alignment_and_images_included_in_r²SCAN_eV": 0.05, "reference_sites_in_r²SCAN": [{"is_this_atom's": true, "share": 0.67, "neighbours": "2 Ti at 1.96 Å and 4 Sr at 2.67 to 2.85 Å", "Bader_charge_e": -1.31, "shift_from_the_mean_eV": 0.0}, {"share": 0.33, "neighbours": "2 Ti at 1.96 Å and 4 Sr at 2.76 Å", "Bader_charge_e": -1.31, "shift_from_the_mean_eV": 0.01}]}], "structure_in_r²SCAN": {"shape": "One Au lies on a 6-fold site of Ti, with 6 O at 1.98 Å.", "largest_force_eV_per_Å": 0.02, "triplet_above_the_closed_shell_at_this_structure_and_k_point_eV": 2.22, "nearest_and_most_shifted_atoms": {"columns": "atom, x, y and z (Å from the defect's middle), Bader charge (e), and initial-state shift (eV; Au 4f, O 1s, Sr 3d and Ti 2p) from its own site in the perfect crystal, or for one of the defect's own atoms from its reference", "rows": ["Au1 0.000 0.000 0.000 +1.65 +5.37", "O2 0.059 0.093 -1.972 -1.14 +0.74", "O3 1.529 1.249 0.107 -1.13 +0.74", "O4 -0.059 -0.095 1.974 -1.14 +0.75", "O5 1.247 -1.534 -0.032 -1.14 +0.74", "O6 -1.249 1.534 0.034 -1.14 +0.75", "O7 -1.533 -1.249 -0.104 -1.14 +0.75", "Sr8 -2.763 -0.003 1.961 +1.63 +0.01", "Sr9 2.768 0.008 -1.969 +1.63 +0.01", "Sr10 0.011 2.777 1.961 +1.63 +0.00", "Sr11 0.000 -2.772 -1.972 +1.63 +0.00", "Sr12 0.008 -2.780 1.969 +1.63 -0.02", "Sr13 -2.770 0.016 -1.992 +1.63 -0.02", "Sr14 0.005 2.779 -1.981 +1.63 -0.02", "Sr15 2.783 -0.013 1.978 +1.63 -0.02", "Ti16 -2.781 -2.815 -0.009 +2.29 +0.08", "O17 1.311 1.457 3.845 -1.30 +0.11", "O18 2.744 -2.819 -1.962 -1.30 +0.11"]}, "references": {"Au_Ti(-3)": "One Au lies 0.95 Å from a 6-fold site of Ti, with 4 O at 1.98 to 2.45 Å and 2 Sr at 2.89 to 2.90 Å. Of the host's other atoms, these have drawn together: Sr–O from 2.85 to 2.36 Å. Of the host's other atoms, these have drawn apart: O–Sr from 2.67 to 3.50 Å."}, "primitive_cell_Å": ["-5.5178 0.0000 0.0000", "0.0000 -5.5178 0.0000", "2.7589 2.7589 3.9129"], "supercell_matrix": [[-2, 1, 0], [-1, -1, 1], [2, 1, 3]], "nearest_image_Å": 12.3}, "run_times": ["r²SCAN relaxation in VASP, with core levels and a triplet's single point, 2 runs (130 atoms): 1,113 to 1,992 s each on 16 vCPUs (AMD EPYC).", "r²SCAN relaxation of the perfect cell in VASP, with core levels and Bader charges (130 atoms): 259 s on 16 vCPUs (AMD EPYC).", "r²SCAN single point in VASP, and its Bader charges in critic2, 3 runs (130 atoms): 164 to 336 s each on 16 vCPUs (AMD EPYC).", "r²SCAN single points without a core hole and with each, in VASP, from a semilocal warm-up, 3 runs (130 atoms): 551 to 868 s each on 16 vCPUs (AMD EPYC).", "HSE06 single point without a core hole, in VASP, from a semilocal warm-up, 3 runs (130 atoms): 1,003 to 1,361 s each on 16 vCPUs (AMD EPYC, Intel Xeon).", "HSE06 single point with a core hole, in VASP, from a semilocal warm-up, 5 runs (130 atoms): 908 to 2,448 s each on 16 vCPUs (AMD EPYC, Intel Xeon).", "PBEsol single points without a core hole and with each, in VASP, from a semilocal warm-up, 3 runs (130 atoms): 200 to 664 s each on 16 vCPUs (AMD EPYC).", "PBEsol single point without a core hole, in VASP, from a semilocal warm-up (130 atoms): 203 s on 16 vCPUs (AMD EPYC)."]}